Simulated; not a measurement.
{"material": "amorphous SiO₂/largely crystalline HfO₂ with an oxide layer of 75% Y and 25% Mo", "family": "dipole layers between amorphous silica and largely crystalline hafnia", "design": {"dopant": "Y", "codopant": "Mo", "share": 25}, "added_cations_1e14_per_cm2": {"Mo": 1.81, "Y": 5.44}, "method": "Learned potentials made this structure. NEP89 quenched the two films, and PET-MAD relaxed them, and then, with every mass set to 25 u, melted the middle of the stack at 5000 K, held it at 3200 K for 4.5 ps, cooled it to 1400 K in 9 ps and then to 100 K, and relaxed it. r²SCAN at 500 eV (PAW, Γ point, dipole correction) then relaxed it for up to 12 steps, towards 0.12 eV/Å. Atoms tagged 0 stayed where the potentials put them, and those tagged 2 moved as one body. The undoped stacks' and crystalline oxides' values were calculated beforehand in the DFT code, with the same PAW files. A threshold shift is the vacuum step of a blank, which is the same stack with a layer of HfO₂, less this stack's.", "check_against_measurements": "This method missed its check: for six elements, differences between mean shifts were 0.32 V off, where 0.25 was allowed and predicting no change gives 0.44. That supports a large change's direction, and not its size. The other quantities are unchecked. No measured shift was compared for Mo. Measured with Y alone, in other stacks: −0.14 V for 0.1 nm of its oxide, and −0.22 V for 0.7 nm (Zheng et al., IEEE Transactions on Electron Devices, 2022).", "limits": "There is no silicon channel, gate metal or fixed charge, and the layer was put at the interface by hand. The potentials have no explicit long-range electrostatics. PET-MAD's energies favour large dipoles more than r²SCAN's do, so it probably exaggerates differences between layers. The slab's free faces can set its gap. The melt's height is fixed by an assumed volume for each oxide, which the added thickness mostly repeats.", "note": "This is one small glass. Its step scatters from glass to glass by 0.6 to 1.2 V, depending on the layer, so only the mean of many is a prediction. A state's shares are as the DFT code divides it among the atoms, and another division would give other shares.", "zero_of_the_shifts": "The blank only adds HfO₂ to HfO₂, which should shift nothing, yet its vacuum step lies 0.26 ± 0.05 V from that of the stack with no layer, for an unknown cause. So the zero of these shifts is unsure by about that much, and those from the blank were mostly more negative than the measured ones.", "threshold_shift_of_all_cells_V": {"mean": -0.419, "standard_error": 0.08, "cells": 128, "mean_from_the_stack_with_no_layer": -0.154}, "r2SCAN": {"vacuum_step_hafnia_less_silica_eV": -1.28, "slab_gap_eV": 2.709, "highest_filled_state_shares": {"O": 0.94, "Si": 0.0, "Hf": 0.05, "Mo": 0.0, "Y": 0.01}, "lowest_empty_state_shares": {"O": 0.37, "Si": 0.0, "Hf": 0.02, "Mo": 0.58, "Y": 0.03}, "threshold_shift_V": -0.304, "largest_force_left_eV_per_angstrom": 0.08, "dopants": {"Mo": {"effective_coordination_number": 4.03, "oxygen_bond_angstrom": 1.799, "share_of_its_oxygens_on_Si": 0.0, "share_of_its_oxygens_on_Hf": 0.56}, "Y": {"effective_coordination_number": 5.11, "oxygen_bond_angstrom": 2.283, "share_of_its_oxygens_on_Si": 0.22, "share_of_its_oxygens_on_Hf": 0.67}}, "Si_O_Si_bridges": 45, "oxygens_on_one_Si": 6, "O_O_bonds": 0}, "structure_from_the_learned_potentials": {"cell_angstrom": [10.5, 10.5, 30.0], "elements": "O O Si O O O O Si O O O Si O O O Si O Si Si O O O O O O O Si O Si Si O O O Si O O Si O Si O Si O O O O Si O O Si O Si O O O O Si O O Si O O Si Si O O Si Si O Si Si O O O Hf O Hf O Hf Hf Hf Hf Hf O O O O O Hf O O O O O O O Hf O Hf O Hf O Hf O O Hf O Hf O Hf O O O Hf O O O O Hf O O O O O Hf O Hf Hf O O O Hf O Hf O O O O Hf O Hf O O O O Mo O O O O O O O O Y O Y O O Y Y Y Mo O O Y O O", "tags": "01110110011110011111010011011001010100000110011000001100011110110000110111122212122222121112121122212221112212111122212212121121121111112222212111111111111111111111111", "positions_angstrom": [[8.967, 6.445, 8.428], [10.083, 0.586, 13.333], [2.446, 3.12, 11.799], [4.946, 6.912, 9.875], [9.405, 0.626, 8.314], [7.451, 7.048, 13.204], [9.185, 4.773, 10.498], [9.169, 3.607, 6.559], [5.308, 5.463, 5.6], [3.797, 1.275, 16.247], [8.292, 9.392, 12.509], [7.43, 8.145, 12.0], [3.412, 7.866, 11.909], [7.286, 8.563, 8.192], [1.901, 3.538, 7.841], [0.778, 0.603, 12.209], [1.488, 10.499, 16.51], [2.034, 4.359, 9.204], [9.495, 10.459, 9.749], [2.702, 9.449, 9.911], [4.008, 9.13, 7.681], [3.622, 4.728, 9.41], [6.119, 5.39, 8.033], [0.86, 5.498, 9.101], [1.776, 9.854, 12.346], [0.774, 4.666, 16.464], [3.455, 10.267, 8.676], [8.085, 0.41, 10.382], [2.143, 8.666, 11.27], [6.698, 5.622, 6.481], [3.082, 10.198, 5.519], [0.169, 0.539, 10.699], [2.336, 0.606, 7.852], [9.082, 9.826, 13.865], [7.866, 4.524, 6.134], [1.605, 1.949, 12.596], [9.377, 0.523, 6.687], [7.292, 7.122, 6.125], [1.704, 3.716, 6.238], [3.676, 7.601, 5.385], [1.979, 0.696, 6.258], [1.019, 7.527, 11.391], [5.886, 8.549, 11.719], [3.804, 6.419, 7.565], [4.608, 0.813, 9.199], [6.503, 5.715, 13.199], [6.405, 2.564, 10.01], [8.884, 2.026, 6.235], [8.414, 7.812, 9.102], [9.402, 3.874, 8.144], [4.685, 5.792, 8.756], [0.396, 0.261, 6.11], [1.6, 3.431, 10.443], [2.508, 4.401, 12.737], [2.661, 4.949, 5.676], [9.754, 5.168, 9.049], [0.123, 4.007, 5.877], [10.0, 4.471, 12.969], [7.342, 1.656, 11.047], [5.182, 6.057, 12.333], [7.89, 7.456, 10.6], [7.172, 8.71, 6.558], [8.822, 4.165, 11.936], [3.841, 2.464, 11.25], [8.358, 9.813, 6.189], [4.127, 9.036, 6.064], [3.829, 6.07, 5.982], [2.122, 2.226, 5.682], [4.842, 7.346, 11.431], [5.052, 1.716, 10.516], [5.762, 9.239, 5.892], [9.609, 8.878, 9.426], [3.757, 8.989, 16.185], [5.381, 3.278, 20.02], [6.345, 1.422, 20.046], [3.824, 9.411, 23.08], [0.323, 5.53, 24.56], [2.072, 1.575, 24.183], [2.756, 5.888, 16.748], [7.32, 4.167, 23.09], [4.546, 6.375, 20.814], [2.073, 6.827, 24.188], [9.063, 5.577, 22.608], [7.325, 7.975, 24.615], [9.06, 0.326, 22.597], [0.322, 7.973, 24.611], [3.774, 9.793, 21.032], [0.322, 4.164, 23.085], [2.297, 9.977, 18.845], [2.465, 4.924, 18.545], [2.813, 7.089, 20.427], [5.575, 8.297, 22.799], [3.35, 2.089, 20.171], [2.071, 5.576, 22.605], [7.789, 6.722, 19.756], [6.317, 6.838, 18.208], [7.32, 2.722, 24.613], [7.322, 9.413, 23.08], [9.069, 3.051, 22.796], [9.121, 5.326, 20.361], [9.072, 8.297, 22.796], [0.321, 9.412, 23.082], [7.317, 0.28, 24.554], [10.208, 7.046, 19.935], [5.687, 4.298, 16.317], [9.988, 8.616, 14.351], [9.068, 1.576, 24.182], [5.571, 3.05, 22.799], [2.083, 0.518, 20.562], [5.574, 5.579, 22.606], [6.793, 2.595, 15.845], [5.542, 5.324, 19.495], [1.915, 3.557, 19.72], [0.618, 9.474, 20.922], [3.824, 0.277, 24.553], [2.074, 3.047, 22.793], [0.323, 2.72, 24.606], [8.692, 8.548, 19.438], [5.57, 0.327, 22.595], [3.823, 7.972, 24.61], [5.481, 3.036, 18.096], [2.073, 8.297, 22.796], [4.735, 6.293, 17.038], [5.574, 6.826, 24.193], [5.373, 7.938, 19.821], [0.038, 0.956, 17.917], [5.57, 1.573, 24.183], [7.234, 5.346, 17.255], [3.812, 4.359, 20.987], [0.314, 0.28, 24.553], [5.543, 9.96, 20.185], [7.296, 8.666, 18.07], [1.408, 8.069, 19.56], [9.55, 6.806, 16.828], [8.606, 1.202, 18.518], [7.547, 9.608, 20.821], [7.319, 5.53, 24.57], [9.071, 6.827, 24.192], [3.819, 2.719, 24.612], [3.822, 4.164, 23.087], [2.069, 0.324, 22.6], [0.315, 4.245, 20.912], [3.822, 5.529, 24.562], [10.203, 1.967, 16.188], [9.528, 5.06, 16.847], [1.608, 2.349, 18.035], [7.343, 4.604, 12.397], [8.816, 4.381, 15.422], [1.848, 7.472, 17.715], [8.461, 2.5, 11.922], [1.796, 6.731, 15.095], [5.974, 1.028, 11.733], [10.176, 9.357, 18.246], [6.628, 1.228, 17.483], [7.498, 3.842, 20.875], [8.564, 1.643, 20.668], [8.176, 0.139, 14.925], [3.592, 4.131, 16.002], [1.153, 6.059, 13.04], [1.928, 2.688, 15.943], [0.588, 8.357, 16.125], [3.307, 10.318, 17.118], [4.89, 10.408, 18.3], [9.413, 4.387, 18.58], [8.672, 2.249, 14.635], [6.072, 5.167, 14.617], [0.371, 1.568, 20.05]]}, "structure_after_r2SCAN": {"cell_angstrom": [10.5, 10.5, 30.0], "elements": "O O Si O O O O Si O O O Si O O O Si O Si Si O O O O O O O Si O Si Si O O O Si O O Si O Si O Si O O O O Si O O Si O Si O O O O Si O O Si O O Si Si O O Si Si O Si Si O O O Hf O Hf O Hf Hf Hf Hf Hf O O O O O Hf O O O O O O O Hf O Hf O Hf O Hf O O Hf O Hf O Hf O O O Hf O O O O Hf O O O O O Hf O Hf Hf O O O Hf O Hf O O O O Hf O Hf O O O O Mo O O O O O O O O Y O Y O O Y Y Y Mo O O Y O O", "tags": "01110110011110011111010011011001010100000110011000001100011110110000110111122212122222121112121122212221112212111122212212121121121111112222212111111111111111111111111", "positions_angstrom": [[8.967, 6.445, 8.428], [10.146, 0.526, 13.265], [2.538, 2.996, 11.812], [4.99, 6.962, 9.81], [9.405, 0.626, 8.314], [7.616, 6.923, 13.117], [9.187, 4.823, 10.499], [9.169, 3.607, 6.559], [5.308, 5.463, 5.6], [4.293, 1.283, 15.843], [8.221, 9.41, 12.7], [7.481, 8.146, 12.061], [3.493, 7.714, 11.884], [7.286, 8.563, 8.192], [1.901, 3.538, 7.841], [0.837, 0.433, 12.149], [1.964, 10.585, 16.16], [2.042, 4.37, 9.208], [9.547, 10.362, 9.694], [2.75, 9.405, 9.927], [4.008, 9.13, 7.681], [3.625, 4.748, 9.424], [6.119, 5.39, 8.033], [0.86, 5.498, 9.101], [1.762, 9.637, 12.348], [1.214, 4.678, 16.137], [3.455, 10.267, 8.676], [8.116, 0.172, 10.374], [2.218, 8.51, 11.238], [6.698, 5.622, 6.481], [3.082, 10.198, 5.519], [0.233, 0.41, 10.644], [2.336, 0.606, 7.852], [9.131, 9.861, 13.97], [7.866, 4.524, 6.134], [1.758, 1.722, 12.461], [9.377, 0.523, 6.687], [7.292, 7.122, 6.125], [1.704, 3.716, 6.238], [3.676, 7.601, 5.385], [1.979, 0.696, 6.258], [1.133, 7.326, 11.331], [5.922, 8.488, 11.809], [3.804, 6.419, 7.565], [4.608, 0.813, 9.199], [6.668, 5.597, 13.089], [6.507, 2.438, 9.901], [8.884, 2.026, 6.235], [8.414, 7.812, 9.102], [9.402, 3.874, 8.144], [4.685, 5.792, 8.756], [0.396, 0.261, 6.11], [1.672, 3.512, 10.528], [2.608, 4.081, 12.985], [2.661, 4.949, 5.676], [9.754, 5.168, 9.049], [0.123, 4.007, 5.877], [10.193, 4.074, 12.814], [7.414, 1.5, 10.933], [5.404, 5.903, 12.113], [7.952, 7.554, 10.623], [7.172, 8.71, 6.558], [8.945, 3.977, 11.822], [3.957, 2.495, 11.2], [8.358, 9.813, 6.189], [4.127, 9.036, 6.064], [3.829, 6.07, 5.982], [2.122, 2.226, 5.682], [4.946, 7.271, 11.393], [5.132, 1.689, 10.476], [5.762, 9.239, 5.892], [9.697, 8.806, 9.308], [4.148, 9.003, 15.84], [5.876, 3.203, 19.696], [6.876, 1.39, 19.803], [4.331, 9.389, 22.737], [0.83, 5.508, 24.217], [2.578, 1.552, 23.84], [3.21, 5.896, 16.492], [7.827, 4.145, 22.747], [5.047, 6.324, 20.468], [2.58, 6.805, 23.845], [9.57, 5.555, 22.266], [7.832, 7.953, 24.272], [9.567, 0.304, 22.254], [0.829, 7.951, 24.268], [4.3, 9.796, 20.671], [0.829, 4.142, 22.742], [2.781, 10.01, 18.481], [2.868, 4.994, 18.288], [3.337, 7.106, 20.107], [6.082, 8.275, 22.456], [3.866, 2.068, 19.813], [2.578, 5.554, 22.262], [8.307, 6.737, 19.39], [6.796, 6.889, 17.895], [7.827, 2.7, 24.27], [7.829, 9.391, 22.737], [9.576, 3.029, 22.454], [9.612, 5.332, 20.042], [9.578, 8.275, 22.453], [0.828, 9.39, 22.739], [7.824, 0.258, 24.212], [10.72, 7.048, 19.641], [6.126, 4.264, 16.219], [10.02, 8.661, 14.468], [9.575, 1.554, 23.84], [6.077, 3.028, 22.456], [2.616, 0.507, 20.224], [6.08, 5.557, 22.264], [7.303, 2.72, 15.59], [6.04, 5.275, 19.143], [2.397, 3.544, 19.398], [1.128, 9.48, 20.586], [4.331, 0.255, 24.21], [2.581, 3.025, 22.451], [0.829, 2.698, 24.263], [9.212, 8.558, 19.097], [6.076, 0.305, 22.252], [4.33, 7.95, 24.268], [5.971, 2.881, 17.808], [2.579, 8.275, 22.453], [5.146, 6.371, 16.848], [6.081, 6.804, 23.85], [5.879, 7.905, 19.523], [0.577, 0.997, 17.595], [6.077, 1.551, 23.84], [7.702, 5.378, 16.975], [4.299, 4.326, 20.652], [0.821, 0.257, 24.21], [6.072, 9.945, 19.814], [7.754, 8.76, 17.78], [1.912, 8.056, 19.252], [10.083, 6.851, 16.679], [9.123, 1.182, 18.185], [8.054, 9.557, 20.494], [7.826, 5.508, 24.228], [9.578, 6.805, 23.849], [4.326, 2.697, 24.27], [4.329, 4.142, 22.744], [2.576, 0.302, 22.257], [0.794, 4.223, 20.584], [4.329, 5.507, 24.219], [10.668, 2.044, 15.891], [10.001, 5.117, 16.585], [2.126, 2.404, 17.677], [7.538, 4.384, 12.483], [9.252, 4.588, 15.107], [2.31, 7.499, 17.404], [8.6, 2.352, 11.663], [2.153, 6.723, 14.8], [6.036, 0.968, 11.672], [10.688, 9.383, 17.91], [7.244, 1.049, 16.977], [8.016, 3.845, 20.553], [9.081, 1.676, 20.318], [8.345, 0.288, 15.041], [4.02, 4.12, 15.884], [1.326, 5.868, 12.99], [2.424, 2.71, 15.536], [1.114, 8.444, 15.831], [3.814, 10.37, 16.778], [5.396, 10.399, 17.927], [9.882, 4.364, 18.278], [9.138, 2.442, 14.427], [6.146, 5.168, 14.494], [0.914, 1.59, 19.709]]}, "run_times": ["melt and quench of 2 cells with the learned potential PET-MAD, 64 runs (167 atoms): 3,238 to 5,527 s each on 4 vCPUs (AMD EPYC, Intel Xeon).", "r²SCAN relaxation, 128 runs (167 atoms): 131 to 953 s each on 16 vCPUs (AMD EPYC, Intel Xeon).", "HSE06 single point, 4 runs (167 atoms): 482 to 805 s each on 16 vCPUs (AMD EPYC, Intel Xeon)."]}